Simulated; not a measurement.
{"formula": "SrSnSb", "space_group": "Cmcm", "property": "Mössbauer parameters", "of": {"nucleus": "121Sb"}, "method": {"name": "r²SCAN+rVV10", "program": "dft", "known_error": "In our tests its isomer shifts missed 16 measured ones by 0.5 mm/s on average, and its quadrupole couplings missed 83 measured ones of various elements, three of them Sb's, by 10% in the median."}, "notes": ["The parameters are for atoms at rest. Velocities are for the γ ray of 37.13 keV. The coupling is eQVzz, for the ground level's tabulated quadrupole moment Q of −543 mb (Stone, IAEA, INDC(NDS)-0833, 2021).", "The isomer shift is against InSb, from the density at the nucleus by a straight line that is fitted to the measured shifts of 16 sites. In our tests that line put InSb itself at +0.47 mm/s, and not at zero. How well it ranks similar crystals hasn't been tested.", "Spin–orbit coupling is left out, which can move the gradients at and beside Sn and Sb. In our tests it moved some heavy elements' by next to nothing, and Bi's in Bi₂Se₃ by over half."], "caution": "The crystal's structure or ground state is in some doubt; see the notes after the results.", "structure": {"cell": {"a": 4.185, "b": 17.668, "c": 5.517}, "sites": [["Sr", "4c", 0, 0.1655, 0.25], ["Sn", "4c", 0, 0.9693, 0.25], ["Sb", "4c", 0, 0.353, 0.25]], "relaxed_in": "r²SCAN+rVV10", "starting_structure": "a calculated one from the Alexandria database"}, "values": {"sites": {"Sb": {"isomer_shift_mm_per_s": 0.5, "quadrupole_coupling_mm_per_s": 9.71, "Vzz_1e21_V_per_m2": -22.1, "asymmetry": 0.12, "Vzz_axis": "along c"}}}, "ground_state": {"method": "r²SCAN+rVV10", "program": "dft", "energy_above_hull_meV_per_atom": 118, "magnetic_order": "none"}, "notes_on_the_results": {"notes": ["By Löwdin's projections, Sb's valence shell holds 1.52 s and 3.70 p electrons, of which the p orbital along the axis of Vzz holds 1.44 electrons, and the two across it 1.13 each on average. These counts move charge from anions to cations, so they compare only between sites with like neighbours, and to about 0.03 electron. In our tests such counts followed large changes of a gradient, but not always those of about 10%. In a few test crystals an s electron was worth about −19 mm/s of shift, and a p electron +1.", "The remaining notes are on the crystal's structure and ground state.", "Another structure of this formula, one built by analogy with a form of SrSnP, in space group P4/nmm, lies 50 meV per atom below the crystal."]}, "run_times": {"this_property": ["r²SCAN+rVV10 single point with electric field gradients, 2 runs (6 atoms): 13 s (900 k-points) and 31 s (1,980 k-points) on 16 vCPUs (Intel Xeon).", "r²SCAN+rVV10 single point (6 atoms, 450 k-points): 46 s on 4 vCPUs (Intel Xeon).", "Together these used 15 vCPU-minutes."]}}